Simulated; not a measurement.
{"formula": "Mn3Si", "space_group": "I4mm", "property": "relaxed structure and ground state", "method": {"name": "LAK", "program": "VASP 6.6.1", "in_general": "The crystal is relaxed with density functional theory in VASP, a plane-wave PAW code, using LAK, a meta-GGA functional, with spin. DFT starts from a learned potential's guess (PET-MAD or PET-OMat) where that lies near the starting structure, and from the starting structure too where the guess goes far. A few collinear magnetic orders are tried wherever a moment survives, and the relaxation keeps the starting symmetry unless such an order lowers it. All this is at 0 K, for perfectly ordered crystals, without zero-point energy, spin–orbit coupling, a Hubbard U or long-range dispersion forces. VASP gives the energies, forces and stresses, and our own optimiser moves the atoms and the cell, with the stress corrected for the finite cutoff."}, "values": {"volume_Å3_per_atom": 13.89, "density_g_per_cm3": 5.76, "formation_energy_eV_per_atom": -0.1, "band_gap_eV": 0.0, "magnetic_order": "antiferromagnetic", "net_spin_moment_μB_per_formula_unit": 0.0, "largest_atomic_spin_moment_μB": 3.57}, "structure": {"cell": {"a": 3.842, "c": 7.53}, "sites": [["Mn", "2a", 0, 0, 0], ["Mn", "4b", 0, 0.5, 0.2413], ["Si", "2a", 0, 0, 0.482]], "relaxed_in": "LAK", "starting_structure": "a measured one from the Crystallography Open Database", "before_relaxation": {"space_group": "Fm-3m", "cell": {"a": 5.722}, "sites": [["Mn", "4a", 0, 0, 0], ["Mn", "8c", 0.25, 0.25, 0.25], ["Si", "4b", 0.5, 0.5, 0.5]]}}, "measured": ["The calculation began from the structure of COD 9015794 (Acta Chemica Scandinavica, 1960, doi:10.3891/acta.chem.scand.14-1414)."], "notes_on_the_results": {"notes": ["Relaxed Mn₃Si: space group I4mm, 4 atoms in the primitive cell, 13.89 Å³ per atom, 5.76 g/cm³", "The crystal began in space group Fm-3m with 4 atoms in the primitive cell, and lost some of that symmetry.", "Neighbours: Mn1 has 8 Mn (4 at 2.64 and 4 at 2.74 Å) and 4 Si at 2.72 Å [cuboctahedron]. Mn2 has 4 Si (2 at 2.64 and 2 at 2.74 Å) and 8 Mn (2 at 2.64, 4 at 2.72 and 2 at 2.74 Å) [cuboctahedron]. Si has 12 Mn (4 at 2.64, 4 at 2.72 and 4 at 2.74 Å) [cuboctahedron]. The shortest Si–Si distance is 3.84 Å.", "Formation energy: −0.100 eV per atom, from antiferromagnetic δ-Mn (space group Im-3m, not its usual form) and Si (space group Fd-3m).", "Magnetism: antiferromagnetic, with no net moment. Spins are opposed in all of the Mn1–Mn2 pairs at 2.64 Å and in none of the Mn2–Mn2 pairs at 2.72 Å. The spins form (001) layers 1.9 Å apart, two up and two down. In the usual cubic axes of the undistorted crystal, they are (100) layers. The moments within atomic spheres, whose radii are about 0.4 of each atom's shortest bond and so grow with it, are Mn1 ±3.57, Mn2 ±3.49, Si ±0.05 μB.", "This is the lowest state found from 24 collinear starts. On one structure from earlier in the search, far from the final one, rougher runs with fewer k-points give the states these energies in meV per Mn, by the share of pairs that are opposed: all of Mn1–Mn2 at 2.69 Å and none of Mn2–Mn2 at 3.11 Å, −151; this order (half of Mn1–Mn2 at 2.69 Å and 1/3 of Mn2–Mn2 at 3.11 Å), −123; half of Mn1–Mn2 at 2.69 Å and 2/3 of Mn2–Mn2 at 3.11 Å, −86; parallel, 0. With each relaxed and with the full k-points, this state lies 238 meV per Mn below parallel spins. The order that is lowest in the list ends 77 meV per Mn above this one. The list leaves out further states, from −35 up.", "Band gap (LAK): none, so it is a metal. The density of states at the Fermi level, averaged over about 0.1 eV, is 0.69 per eV per atom."]}, "run_times": {"this_calculation": ["VASP, LAK single point, 30 runs (spin-polarised, light settings): from 51 s (4 atoms, 432 k-points) to 21 min (4 atoms, 8×8×8 k-mesh) on 4 vCPUs, summing to 1.7 h.", "VASP, LAK single point (8 atoms, 400 k-points, spin-polarised): 4.2 min on 16 vCPUs (Intel Xeon).", "The learned potential PET-OMat, finite-difference Hessian to precondition DFT's relaxation, 11 runs: from 6 s to 12 s (both of those: 8 atoms) on 4 vCPUs (AMD EPYC), summing to 1.8 min.", "VASP, LAK relaxation, 4 runs (4 atoms, spin-polarised): from 3.6 min (7×7×7 k-mesh, 3 steps) to 5.5 min (7×7×7 k-mesh, 4 steps) on 4 vCPUs, summing to 18 min.", "VASP, LAK relaxation, 7 runs (spin-polarised): from 3.8 min (4 atoms, 2,000 k-points, 3 steps) to 25 min (8 atoms, 245 k-points, 15 steps) on 16 vCPUs, summing to 68 min.", "VASP, LAK single point with band energies (8 atoms, 400 k-points, bands at 121 k-points, spin-polarised): 10 min on 16 vCPUs (AMD EPYC).", "Together these used 30 vCPU-hours."]}}